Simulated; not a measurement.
{"material": "amorphous Ge₂₆S₅₈Te₁₆", "family": "selector and phase-change alloys", "design": {"base": "S", "second": "Ge", "second_percent": 26, "third": "Te", "third_percent": 16, "fourth": null, "fourth_percent": 0}, "nominal_atomic_percent": {"Ge": 26.0, "S": 58.0, "Te": 16.0}, "method": "One cell of this glass, which learned potentials quenched from the melt and DFT then relaxed. One cell's values scatter about the glass's. The melts were cooled under a load, which was chosen to bring six trial glasses near their measured densities. So fast a quench leaves more disorder than a real glass has, and the composition may really crystallise or unmix. VASP then calculated the cells in r²SCAN+rVV10 at one k-point, without spin. A learned potential proposes how the ions follow a strain or a field, and directions in which it slides are pinned. That can leave one cell's modulus a fifth too high. The moduli are Voigt's averages, an upper bound. Neighbours are counted within 0.4 Å of the sum of their covalent radii but not across four-membered rings, and their means are over the atoms. The mean bond length averages each kind of bond's median. The formation energy is from the elements' crystals and molecules, with no correction. The electrons' responses are plain r²SCAN's. The spectrum is of independent electrons on a finer mesh, with the empty bands raised by HSE06's shift. Tauc's line is fitted where α is 100,000 to 400,000 per cm. The index is at 1550 nm, from that spectrum alone. The index leaves out the defects' absorption, below the Tauc gap or under 0.25 eV in r²SCAN. A nearly gapless cell's index can be a fifth from the others'.", "check_against_measurements": {"summary": "Against measurements on chalcogenide films and glasses, this method's mean error, and its root-mean-square error in a change, were: density 3% low and 4% (32 cases, and 1 with no value); Young's modulus 14% low and 20% (32 cases); index 7% high and 11% (18 cases); dielectric constant κ 4% high and 24% (8 cases, and 2 with no value); Tauc gap 22% low and 29% (27 cases). Over amorphous materials of all sorts, they were 1% high and 2% for 50 bond lengths, and 1% high and 13% for 53 coordination numbers. Between like materials the Tauc gap did no better than predicting no change. There were too few cases to judge dielectric constant κ. No formation energy or thermal conductivity was compared.", "properties": {"density": {"bar": "met", "least_change_taken_as_resolved": "10%"}, "Young's modulus": {"bar": "missed, with an error in a change of 20%, against a bar of 13% and 44% for predicting no change", "least_change_taken_as_resolved": "22%"}, "refractive index": {"bar": "missed, with an error in a change of 11%, against a bar of 3.5% and 22% for predicting no change", "least_change_taken_as_resolved": "13%"}, "mean bond length": {"bar": "missed, with an error in a change of 2.7% among films, against a bar of 2% and 22% for predicting no change", "least_change_taken_as_resolved": "4%"}, "mean coordination number": {"bar": "missed, with an error in a change of 13% (15% among films), against a bar of 10% and 69% for predicting no change", "least_change_taken_as_resolved": "17%"}}, "failed": {"Tauc gap, between like materials": "an error in a change of 29%, against a bar of 9% and 24% for predicting no change"}}, "atoms_in_the_cell": {"Ge": 26, "S": 58, "Te": 16}, "density_g_per_cm3": 3.259, "youngs_modulus_gpa": 17.223, "mean_coordination": 2.52, "mean_bond_length_angstrom": 2.293, "formation_energy_ev_per_atom": -0.215, "bulk_modulus_gpa": 12.875, "shear_modulus_gpa": 6.743, "failures": [], "structure_from_the_learned_potential": {"cubic_cell_side_angstrom": 14.359, "positions_angstrom": {"Ge": [[4.095, 14.301, 3.06], [10.756, 12.737, 4.538], [0.891, 1.082, 2.363], [4.525, 0.248, 8.992], [5.613, 6.468, 8.45], [0.045, 4.375, 8.124], [4.084, 7.455, 11.714], [7.336, 13.482, 3.301], [13.539, 5.276, 4.817], [6.731, 8.967, 7.395], [7.156, 1.286, 11.226], [2.894, 13.12, 6.198], [10.407, 0.416, 11.071], [7.491, 4.064, 6.417], [1.587, 4.977, 11.254], [3.922, 2.075, 11.589], [0.885, 10.525, 7.325], [13.353, 2.533, 10.903], [13.317, 7.68, 7.319], [12.65, 3.303, 2.895], [11.982, 12.456, 13.236], [8.359, 10.352, 4.491], [8.975, 2.077, 8.488], [0.112, 0.516, 13.619], [10.833, 10.628, 1.722], [13.804, 12.817, 6.454]], "S": [[0.975, 8.421, 7.984], [4.831, 5.744, 10.414], [9.365, 14.297, 3.751], [7.958, 3.072, 10.189], [9.916, 0.14, 8.918], [5.993, 0.811, 3.869], [6.504, 14.042, 9.823], [7.151, 13.229, 1.102], [5.452, 4.726, 7.068], [12.457, 14.294, 0.013], [14.318, 10.949, 5.324], [13.534, 10.93, 12.781], [7.007, 11.065, 8.137], [8.693, 0.247, 12.467], [2.903, 13.49, 10.058], [12.104, 12.002, 2.928], [10.135, 11.644, 14.19], [1.044, 0.006, 6.283], [4.072, 2.377, 9.416], [4.618, 8.184, 7.41], [13.468, 1.373, 3.638], [7.746, 4.391, 4.208], [13.343, 7.47, 5.085], [3.484, 14.197, 11.895], [0.335, 0.845, 11.452], [4.648, 14.346, 6.81], [3.383, 12.475, 4.14], [13.949, 11.924, 8.51], [0.739, 4.235, 6.03], [13.645, 2.361, 8.698], [5.832, 2.208, 12.742], [14.282, 4.847, 2.748], [8.908, 9.73, 2.407], [2.846, 3.717, 12.612], [7.617, 8.477, 5.394], [10.003, 11.072, 5.763], [11.927, 13.914, 6.036], [7.589, 1.859, 6.78], [5.191, 6.683, 3.373], [0.718, 2.257, 0.482], [11.462, 3.035, 1.063], [2.781, 1.728, 3.356], [1.866, 7.042, 12.047], [6.628, 11.733, 4.486], [0.881, 13.238, 1.881], [12.058, 8.833, 1.214], [11.64, 12.948, 11.101], [11.263, 2.411, 11.621], [13.819, 4.527, 11.794], [12.763, 5.828, 8.408], [9.21, 5.051, 7.511], [1.607, 13.305, 14.32], [7.583, 7.44, 8.792], [11.574, 8.92, 7.864], [2.997, 11.232, 7.395], [11.591, 4.205, 4.64], [1.965, 4.972, 9.065], [10.513, 3.47, 7.728]], "Te": [[3.043, 7.176, 4.284], [5.318, 7.446, 14.021], [1.787, 7.41, 1.835], [5.52, 4.27, 3.341], [8.247, 10.66, 10.167], [10.835, 5.368, 0.767], [11.524, 7.327, 11.68], [14.123, 9.855, 0.527], [3.501, 9.252, 0.728], [4.087, 9.891, 10.745], [6.183, 10.913, 12.065], [9.213, 8.237, 12.904], [7.827, 5.902, 12.458], [4.727, 13.363, 0.695], [12.214, 9.479, 10.167], [8.138, 4.979, 0.688]]}}, "structure_relaxed_by_dft": {"cubic_cell_side_angstrom": 14.342, "positions_angstrom": {"Ge": [[4.136, 14.264, 3.034], [10.77, 12.723, 4.487], [0.944, 0.984, 2.284], [4.512, 0.213, 8.955], [5.607, 6.553, 8.553], [0.092, 4.368, 8.083], [4.03, 7.511, 11.831], [7.352, 13.454, 3.293], [13.576, 5.199, 4.752], [6.754, 9.037, 7.442], [7.138, 1.252, 11.222], [2.912, 13.076, 6.153], [10.388, 0.367, 11.002], [7.436, 4.174, 6.496], [1.581, 4.986, 11.252], [3.879, 2.031, 11.564], [0.894, 10.477, 7.251], [13.343, 2.499, 10.836], [13.28, 7.638, 7.237], [12.696, 3.231, 2.79], [11.98, 12.356, 13.147], [8.377, 10.318, 4.478], [8.921, 2.088, 8.469], [0.129, 0.403, 13.529], [10.83, 10.589, 1.687], [13.807, 12.786, 6.384]], "S": [[0.97, 8.37, 7.918], [4.828, 5.817, 10.51], [9.372, 14.3, 3.747], [7.914, 3.061, 10.206], [9.852, 0.12, 8.848], [6.006, 0.804, 3.864], [6.489, 14.001, 9.798], [7.185, 13.284, 1.082], [5.415, 4.736, 7.272], [12.456, 14.194, 14.306], [14.322, 10.918, 5.242], [13.493, 10.806, 12.705], [7.102, 11.143, 8.141], [8.694, 0.2, 12.439], [2.898, 13.415, 10.011], [12.104, 12.013, 2.852], [10.118, 11.563, 14.112], [1.071, 14.339, 6.217], [4.04, 2.343, 9.39], [4.627, 8.237, 7.46], [13.485, 1.279, 3.538], [7.605, 4.647, 4.303], [13.324, 7.402, 5.003], [3.482, 14.117, 11.844], [0.35, 0.799, 11.361], [4.661, 14.31, 6.765], [3.398, 12.426, 4.086], [13.945, 11.878, 8.438], [0.822, 4.23, 5.995], [13.673, 2.341, 8.628], [5.792, 2.128, 12.746], [0.016, 4.758, 2.696], [8.876, 9.729, 2.373], [2.878, 3.738, 12.584], [7.666, 8.464, 5.456], [10.049, 11.048, 5.719], [11.944, 13.919, 5.971], [7.529, 1.944, 6.737], [5.028, 6.96, 3.55], [0.81, 2.143, 0.394], [11.561, 3.068, 0.899], [2.8, 1.691, 3.313], [1.799, 7.041, 12.094], [6.637, 11.694, 4.465], [0.917, 13.106, 1.806], [12.054, 8.786, 1.217], [11.605, 12.867, 11.011], [11.246, 2.364, 11.553], [13.783, 4.501, 11.735], [12.749, 5.782, 8.335], [9.161, 5.093, 7.662], [1.599, 13.14, 14.217], [7.58, 7.534, 8.893], [11.532, 8.867, 7.805], [3.017, 11.188, 7.349], [11.64, 4.095, 4.574], [1.996, 4.985, 9.061], [10.471, 3.502, 7.772]], "Te": [[2.937, 7.526, 4.542], [5.224, 7.474, 14.163], [1.653, 7.679, 2.069], [5.381, 4.559, 3.447], [8.236, 10.651, 10.205], [10.902, 5.395, 0.758], [11.429, 7.26, 11.715], [14.149, 9.759, 0.515], [3.466, 9.369, 0.895], [4.011, 9.95, 10.869], [6.175, 10.967, 12.088], [9.104, 8.223, 12.86], [7.71, 5.861, 12.614], [4.768, 13.27, 0.7], [12.157, 9.348, 10.128], [8.189, 5.092, 0.899]]}}, "run_times": ["melt and quench on a learned NEP in LAMMPS, and an anneal on PET-MAD-S 1.6, 6 runs (100 atoms): 1,332 to 1,372 s each on 4 vCPUs (AMD EPYC).", "r²SCAN+rVV10 relaxation in VASP, 6 runs (100 atoms): 454 to 1,043 s each on 16 vCPUs (AMD EPYC, Intel Xeon).", "r²SCAN response to a field in VASP, 4 runs (100 atoms): 1,489 to 3,418 s each on 16 vCPUs (AMD EPYC, Intel Xeon).", "r²SCAN+rVV10 force constants in VASP, 4 runs (100 atoms): 488 to 797 s each on 16 vCPUs (AMD EPYC, Intel Xeon).", "r²SCAN+rVV10 elastic constants in VASP, 6 runs (100 atoms): 660 to 2,412 s each on 16 vCPUs (AMD EPYC, Intel Xeon).", "HSE06 levels in VASP, 4 runs (100 atoms): 179 to 218 s each on 16 vCPUs (AMD EPYC, Intel Xeon).", "r²SCAN optical spectrum in VASP, 4 runs (100 atoms): 367 to 745 s each on 16 vCPUs (AMD EPYC, Intel Xeon)."]}